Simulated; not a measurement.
{"formula": "SrLaNiO4", "space_group": "Cmcm", "property": "magnetic moments under pressure", "method": {"name": "r²SCAN+U (U = 2.4 eV on Ni), from cells of slightly less and more volume with the shape and atoms relaxed, at 0 K", "program": "dft", "known_error": "In our tests of r²SCAN on three strongly magnetic metals, the net moment's fall with pressure was within 12% of the measured one in two of them, but three times too small in YFe₂, and in 29 crystals whose d ln m/d ln V was 1 or more, another meta-GGA found no magnetic order in half, and typically differed by a factor of two in the rest."}, "notes": ["The remaining notes are on the crystal's structure and ground state.", "r²SCAN+U can choose the wrong magnetic order, or give one to a crystal that really has none."], "caution": "The crystal's structure or ground state is in some doubt; see the notes after the results.", "values": {"log_moment_slope_with_log_volume": 1.35, "hydrostatic_bulk_modulus_GPa": 147}, "structure": {"cell": {"a": 5.404, "b": 12.426, "c": 5.419}, "sites": [["Sr", "4c", 0, 0.1072, 0.25], ["La", "4c", 0, 0.3862, 0.25], ["Ni", "4c", 0, 0.7503, 0.25], ["O", "4c", 0, 0.5797, 0.25], ["O", "4c", 0, 0.9102, 0.25], ["O", "8d", 0.25, 0.25, 0]], "relaxed_in": "r²SCAN+U (U = 2.4 eV on Ni)", "starting_structure": "a calculated one from the Materials Project"}, "ground_state": {"method": "r²SCAN+U", "program": "dft", "energy_above_hull_meV_per_atom": 9, "magnetic_order": "ferromagnetic", "kind_of_order_is_decided_in_this_method": false}, "notes_on_the_results": {"notes": ["With 2% less and more volume (steps of 0.02 in ln V), and the shape and atoms relaxed, in the same magnetic order, the pressure changes by +3.08 and −2.81 GPa, which is a bulk modulus of 147 GPa. Each 1% of volume changes a by 0.35%, b by 0.31% and c by 0.34%.", "The integral of the spin density's size, which is 0.22 μB per atom, changes by −2.65% when squeezed and by +2.73% when stretched, so d ln m/d ln V is 1.35. The net moment doesn't change.", "The remaining notes are on the crystal's structure and ground state.", "The crystal lies 9 meV per atom above another structure of this formula, one from our own calculations in space group Cmmm.", "The magnetic order is undecided, since the lowest states are too close to rank with confidence.", "The crystal comes out as a metal with its U, which suits insulators: a U favours moments, and an order of charges or orbitals that would open a gap can be missed."]}, "run_times": {"this_property": ["r²SCAN+U relaxation in a fixed cell, 6 runs (14 atoms, 480 k-points, spin-polarised): from 26 s (1 step) to 76 s (4 steps) on 16 vCPUs (AMD EPYC), summing to 4.8 min."]}}